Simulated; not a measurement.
{"formula": "Ba2GaGeN", "space_group": "P2_1/m", "property": "point defect", "of": {"defect": "La on Ba's site", "site": ["Ba", "2e", 0.2033, 0.25, 0.9609]}, "method": {"name": "r²SCAN+rVV10 supercell at one k-point, searched from several starting structures in PBEsol, relaxed in VASP, given its energies by single points in our DFT code, corrected for its size, and set against HSE06's band edges", "program": "VASP 6.6.1 for the supercells' structures, with our DFT code for their energies, our DFT code for the band edges and the permittivity, and pydefect 0.10.1 for the correction", "known_error": "Twenty donors' levels were 0.15 eV from measured ones on average, but the seven deeper than 0.1 eV were 0.4 off and the worst 1.4; formation energies were 0.5 eV off for Schottky and Frenkel pairs, nearly all in halides, and a like calculation of neutral oxygen vacancies was 0.8 eV off; those tests had no host whose gap r²SCAN closes. All those tests but the oxygen vacancies' had VASP's energies for the supercells, and not our DFT code's. The cells weren't relaxed again in our DFT code, which would usually change the energies only slightly."}, "notes": ["Charges from +1 to −1 were calculated, in a supercell of 50 atoms whose images lie 10.6 Å apart. There, at one mean-value k-point, away from Γ, VASP relaxed eleven defect structures with PBEsol, and then, with r²SCAN+rVV10, the best at each charge that the defect held. A relaxation stops, often at its first step in the second functional, once it is predicted to gain under 4 meV more in the first or 8 meV in the second, and that gain is counted. One that runs out of steps may have up to 50 meV left. The size correction (after Kumagai and Oba) uses a static permittivity of 16 to 39 by axis, from our DFT code's perturbation theory with r²SCAN. That functional gives this crystal a direct gap of only 0.51 eV, so the permittivity is a rough one, from a coarse k-mesh that avoids the points of high symmetry. Of two sites it is on the one that is lowest at a charge of +1, by 0.43 eV in PBEsol. Its other charges were started only there, and on another site its levels may differ.", "Only the nearest neighbours are listed, so longer bonds may be left out."], "caution": "Some of these results are doubtful; see the notes after them.", "structure": {"cell": {"a": 7.246, "b": 4.184, "c": 9.265, "beta": 108.86}, "sites": [["Ba", "2e", 0.1887, 0.25, 0.3819], ["Ba", "2e", 0.2033, 0.25, 0.9609], ["Ga", "2e", 0.5398, 0.25, 0.754], ["Ge", "2e", 0.6575, 0.25, 0.297], ["N", "2e", 0.8146, 0.25, 0.8281]], "relaxed_in": "r²SCAN+rVV10", "starting_structure": "a measured one from the Crystallography Open Database"}, "values": {"host_band_gap_eV": 0.38, "stable_charges": [1, 0], "further_charges_may_be_stable": true, "transition_levels": [{"charges": "+1/0", "above_valence_band_eV": 0.37, "below_conduction_band_eV": 0.01, "kind": "shallow donor"}], "formation_energy_with_fermi_level_at_valence_band_top_eV": {"+1": -0.1, "0": 0.27}, "formation_energy_with_fermi_level_in_mid_gap_eV": 0.09, "growth_for_these_energies": {"favours_the_defect": "most", "chemical_potentials_from_elements_at_0_K_eV": {"La": -2.09, "Ba": -0.84}, "in_equilibrium_with": ["solid Ba₃Ga₂Ge₂ (structure by analogy)", "solid BaGe from the Materials Project", "solid La₂GaN₃ from the Materials Project"]}}, "ground_state": {"method": "r²SCAN+rVV10", "program": "our DFT code", "energy_above_hull_meV_per_atom": 0, "magnetic_order": "none"}, "notes_on_the_results": {"notes": ["Aligned by the mean electrostatic potential, HSE06's valence-band top lies 0.18 eV below r²SCAN+rVV10's, and its conduction-band bottom 0.17 eV above r²SCAN+rVV10's, whose gap is 0.03 eV with the supercell's settings. Since its bands meet or nearly do, r²SCAN+rVV10's edges needn't be the same states as HSE06's, so whatever rests on them is rough. Unless it is said below, a deep level stays put while those edges move, so its depth changes by that edge's shift.", "The formation energies and levels are from single points in our DFT code with r²SCAN+rVV10, at the same k-point, on the structures that VASP relaxed: the perfect cell's and the defect's at a charge of +1. The elements' energies are our DFT code's too, as the chemical potentials are. The structures, the spins, the orbitals that decide which states count and the band masses are VASP's. So are r²SCAN's own gap and band edges above.", "The level (+1/0) is shallow: no deeper state of its electron was found by a search that began in PBEsol, and a hydrogen-like model with a calculated band mass of 0.46 free-electron masses binds it by under 0.01 eV.", "At a charge of +1, it has 3 N at 2.42 to 2.47 Å and 3 Ge at 3.59 to 3.78 Å, where Ba had 3 N at 2.68 to 2.89 Å and 3 Ge at 3.56 to 3.73 Å.", "Where La has a partly filled d or f shell, its levels are less sure, since r²SCAN misplaces such a shell. At a charge of −1 the extra electrons spread widely from each of the search's usual starting structures that settled in PBEsol, whose conduction band lies too low. So four distorted starting structures were relaxed again at a k-point where that band lies 0.33 eV higher. None gave a settled structure with those electrons localised in the gap. A DX centre isn't ruled out.", "N₂ is taken as no richer than at 1000 K and 1 bar, and all else is at 0 K. With the Fermi level less than 0.10 eV above the valence-band top its energy is below zero, so it would form until it had pushed the Fermi level back.", "The remaining notes are on the crystal's structure and ground state.", "In r²SCAN+rVV10, a gap as narrow as this crystal's is often half the real one, or less."]}, "run_times": {"this_property": ["Our DFT code, r²SCAN single point, 2 runs (10 atoms): 8 s (36 k-points) and 14 s (144 k-points) on 4 vCPUs (AMD EPYC).", "Our DFT code, r²SCAN single point with band energies (10 atoms, 96 k-points, bands at 160 k-points): 14 s on 16 vCPUs (AMD EPYC).", "Our DFT code, r²SCAN single point with band energies, 2 runs (10 atoms, 96 k-points): 13 s (bands at 15 k-points) and 14 s (bands at 22 k-points) on 4 vCPUs (AMD EPYC).", "Our DFT code, HSE06 single point with band energies, 4 runs (10 atoms, 70 k-points): from 3.0 min (bands at 2 k-points) to 6.0 min (bands at 14 k-points) on 16 vCPUs (AMD EPYC), summing to 18 min.", "Our DFT code, r²SCAN single point with band energies (10 atoms, 72 k-points, bands at 4 k-points): 13 s on 4 vCPUs (AMD EPYC).", "Our DFT code, r²SCAN DFPT permittivity and Born charges with their ground state (10 atoms, 36 k-points): 2.1 min on 16 vCPUs (AMD EPYC).", "Our DFT code, r²SCAN DFPT Γ-point phonons with their ground state (10 atoms, 36 k-points): 7.4 min on 16 vCPUs (AMD EPYC).", "pydefect, finite-size charge corrections, 10 runs: 2 to 3 s each on 4 vCPUs (AMD EPYC), summing to 23 s.", "Our DFT code, r²SCAN+rVV10 single point, 2 runs (50 atoms, 1 k-point): 34 s (charged cell) and 58 s on 4 vCPUs (Intel Xeon).", "Our DFT code, r²SCAN+rVV10 single point with band energies (10 atoms, 72 k-points, bands at 4 k-points): 21 s on 4 vCPUs (Intel Xeon).", "Its runs, timed or not, include those on the perfect crystal, and any on an element, but not those behind its hull of competing phases."]}}